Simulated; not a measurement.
{"material": "amorphous SiO₂/largely crystalline HfO₂ with an oxide layer of 50% Dy and 50% Li", "family": "dipole layers between amorphous silica and largely crystalline hafnia", "design": {"dopant": "Li", "codopant": "Dy", "share": 50}, "added_cations_1e14_per_cm2": {"Dy": 3.63, "Li": 3.63}, "method": "Learned potentials made this structure. NEP89 quenched the two films, and PET-MAD relaxed them, and then, with every mass set to 25 u, melted the middle of the stack at 5000 K, held it at 3200 K for 4.5 ps, cooled it to 1400 K in 9 ps and then to 100 K, and relaxed it. r²SCAN in our DFT code at 500 eV (PAW, Γ point, dipole correction) then relaxed it for up to 12 steps, towards 0.12 eV/Å. Atoms tagged 0 stayed where the potentials put them, and those tagged 2 moved as one body. The undoped stacks' and crystalline oxides' values were calculated beforehand in our DFT code, with the same PAW files. A threshold shift is the vacuum step of a blank, which is the same stack with a layer of HfO₂, less this stack's. The learned potential is poor for open 4f shells, so it melted Y in place of Dy, and only the DFT relaxation tells the two apart. There Dy is trivalent, with its 4f electrons held in the core, so their levels are left out of the gap.", "check_against_measurements": "This method missed its check: for six elements, differences between mean shifts were 0.32 V off, where 0.25 was allowed and predicting no change gives 0.44. That supports a large change's direction, and not its size. The other quantities are unchecked. Measured with Dy alone, in other stacks: about −0.25 V from a 1 nm cap, of which an unknown share reached the interface (Van Elshocht et al., Journal of Vacuum Science and Technology B 27, 209, 2009). No measured shift was compared for Li.", "limits": "There is no silicon channel, gate metal or fixed charge, and the layer was put at the interface by hand. The potentials have no explicit long-range electrostatics. PET-MAD's energies favour large dipoles more than r²SCAN's do, so it probably exaggerates differences between layers. The slab's free faces can set its gap. The melt's height is fixed by an assumed volume for each oxide, which the added thickness mostly repeats.", "note": "This is one small glass. Its step scatters from glass to glass by 0.6 to 1.2 V, depending on the layer, so only the mean of many is a prediction. A state's shares are as our DFT code divides it among the atoms, and another division would give other shares.", "caution": "Some of these results are doubtful; see the notes after them.", "zero_of_the_shifts": "The blank only adds HfO₂ to HfO₂, which should shift nothing, yet its vacuum step lies 0.26 ± 0.05 V from that of the stack with no layer, for an unknown cause. So the zero of these shifts is unsure by about that much, and those from the blank were mostly more negative than the measured ones.", "threshold_shift_of_all_cells_V": {"mean": -0.614, "standard_error": 0.071, "cells": 128, "mean_from_the_stack_with_no_layer": -0.349}, "r2SCAN": {"vacuum_step_hafnia_less_silica_eV": -0.514, "slab_gap_eV": 4.38, "highest_filled_state_shares": {"O": 0.93, "Si": 0.01, "Hf": 0.03, "Dy": 0.03, "Li": 0.0}, "lowest_empty_state_shares": {"O": 0.57, "Si": 0.11, "Hf": 0.24, "Dy": 0.03, "Li": 0.05}, "threshold_shift_V": -0.869, "largest_force_left_eV_per_angstrom": 0.11, "dopants": {"Dy": {"effective_coordination_number": 4.72, "oxygen_bond_angstrom": 2.234, "share_of_its_oxygens_on_Si": 0.72, "share_of_its_oxygens_on_Hf": 0.39}, "Li": {"effective_coordination_number": 2.99, "oxygen_bond_angstrom": 1.93, "share_of_its_oxygens_on_Si": 0.91, "share_of_its_oxygens_on_Hf": 0.18}}, "Si_O_Si_bridges": 39, "oxygens_on_one_Si": 18, "O_O_bonds": 0}, "structure_from_the_learned_potentials": {"cell_angstrom": [10.5, 10.5, 29.0], "elements": "O O O O O O O O Si O Si O O O Si O Si O O Si O Si O O Si Si Si O O O Si O O O Si O Si O O O Si O O O O O O O O Si Si Si Si O Si O O O O Si O O Si O Si O Si O O O Si Si Hf O O Hf Hf O O O O Hf O O O O O Hf O Hf O O O O Hf O O Hf O Hf O Hf O O O O O O Hf O O O O Hf Hf Hf O Hf O O Hf O O O Hf O Hf O O O Hf Hf O O Hf O Hf O O O Hf O Hf O Dy Dy O Li Li O O Dy O O Li O O Li Dy O", "tags": "0010101011011011001010000001111001010101011010001010001011110011101010112121222212122121111211212112121222112222121121221121221221221121111212111111111111111111", "positions_angstrom": [[5.346, 7.885, 5.814], [6.791, 5.822, 6.215], [8.19, 9.936, 10.678], [0.037, 2.566, 7.03], [7.308, 6.207, 14.771], [3.437, 4.273, 8.449], [8.449, 3.934, 12.655], [1.665, 0.792, 6.062], [2.75, 2.562, 16.465], [8.202, 1.986, 10.643], [1.586, 2.216, 6.824], [7.435, 4.6, 10.39], [8.018, 7.493, 12.209], [2.336, 8.826, 7.56], [7.407, 0.689, 9.907], [1.594, 3.38, 10.059], [7.77, 0.373, 6.663], [4.191, 5.452, 6.19], [5.33, 9.96, 14.964], [1.474, 7.513, 8.037], [6.999, 1.224, 14.017], [8.383, 5.905, 6.484], [7.542, 0.557, 8.258], [5.347, 9.317, 8.01], [9.937, 8.491, 6.274], [5.214, 8.133, 9.125], [2.143, 9.734, 6.199], [2.129, 5.741, 11.043], [2.246, 3.912, 15.743], [6.439, 8.196, 10.156], [9.958, 3.966, 13.389], [5.153, 6.782, 8.21], [8.458, 3.424, 8.349], [6.753, 9.463, 17.894], [2.932, 2.97, 9.264], [0.588, 4.013, 12.227], [5.375, 6.476, 6.613], [7.926, 9.46, 14.81], [8.534, 5.994, 8.109], [4.036, 2.59, 17.525], [9.028, 3.075, 6.851], [3.918, 7.821, 10.074], [10.011, 4.988, 9.998], [8.937, 9.77, 6.364], [6.392, 9.482, 12.552], [9.098, 7.178, 5.737], [3.725, 9.862, 5.758], [1.899, 6.135, 7.257], [2.329, 8.247, 11.993], [8.52, 4.809, 9.22], [2.518, 7.314, 10.729], [2.922, 4.879, 7.018], [5.168, 9.394, 6.382], [10.449, 7.977, 7.728], [7.302, 8.692, 11.45], [0.84, 8.941, 5.495], [6.064, 3.001, 11.879], [2.261, 9.833, 14.007], [10.208, 5.256, 14.329], [1.332, 9.242, 12.804], [6.382, 10.398, 5.949], [2.355, 1.893, 8.21], [0.92, 4.649, 10.778], [4.093, 2.482, 10.194], [4.978, 1.86, 11.386], [8.192, 1.866, 6.155], [6.642, 10.156, 14.016], [2.261, 3.598, 6.226], [1.392, 7.55, 9.615], [8.988, 4.465, 6.0], [7.568, 3.31, 11.42], [6.335, 6.02, 16.026], [3.881, 2.396, 23.08], [10.271, 7.071, 16.236], [2.592, 4.149, 23.45], [5.386, 7.694, 18.322], [1.215, 4.148, 21.98], [0.093, 9.399, 21.683], [7.873, 5.892, 21.489], [7.867, 9.393, 21.489], [4.38, 5.934, 18.102], [3.877, 9.396, 23.081], [1.645, 2.143, 17.624], [5.346, 5.897, 21.682], [5.032, 7.646, 23.501], [5.575, 4.608, 16.088], [2.619, 9.397, 21.497], [5.395, 4.13, 18.092], [2.559, 7.068, 15.198], [1.326, 5.761, 15.754], [0.282, 0.457, 15.85], [7.837, 7.645, 23.441], [6.659, 4.228, 19.768], [9.254, 0.668, 19.569], [1.214, 7.649, 21.982], [9.242, 7.43, 19.324], [2.586, 0.647, 23.452], [2.812, 9.463, 19.388], [3.915, 7.75, 19.687], [3.883, 5.896, 23.078], [1.448, 0.633, 19.771], [6.466, 4.148, 21.975], [3.984, 0.76, 19.536], [10.278, 7.649, 23.505], [5.033, 4.147, 23.502], [2.589, 7.649, 23.453], [1.522, 4.144, 19.884], [1.436, 7.693, 19.834], [9.126, 9.396, 23.073], [2.623, 5.9, 21.496], [0.095, 2.399, 21.684], [5.342, 9.399, 21.685], [7.018, 5.997, 17.629], [9.128, 2.398, 23.073], [5.5, 0.625, 18.276], [0.183, 0.6, 17.842], [5.029, 0.648, 23.504], [2.667, 2.492, 19.433], [7.836, 0.649, 23.438], [10.276, 0.648, 23.502], [0.299, 7.77, 18.054], [6.553, 2.339, 17.923], [7.839, 4.15, 23.451], [6.739, 7.636, 19.834], [6.459, 0.648, 21.972], [7.87, 2.406, 21.49], [8.193, 9.396, 19.363], [0.098, 5.9, 21.689], [10.28, 4.146, 23.504], [3.975, 4.044, 19.581], [1.212, 0.648, 21.98], [9.127, 5.896, 23.076], [9.531, 9.38, 17.814], [4.256, 9.434, 17.755], [6.462, 7.648, 21.972], [9.111, 1.875, 17.377], [2.789, 5.84, 19.409], [0.927, 0.155, 12.068], [6.718, 0.579, 19.844], [2.621, 2.394, 21.498], [8.105, 5.75, 19.405], [5.343, 2.399, 21.684], [8.208, 2.389, 19.201], [9.172, 4.149, 19.147], [1.874, 1.461, 13.594], [3.405, 9.002, 15.629], [5.492, 7.437, 16.218], [9.842, 0.343, 11.239], [7.213, 5.889, 12.875], [3.162, 1.452, 15.387], [5.896, 0.788, 10.486], [9.084, 7.53, 14.378], [4.032, 1.484, 12.614], [10.217, 2.526, 14.063], [4.901, 1.458, 14.371], [1.562, 6.052, 17.773], [1.645, 9.317, 17.71], [6.61, 8.951, 16.084], [8.914, 1.209, 15.299], [0.041, 8.452, 13.237]]}, "structure_after_r2SCAN": {"cell_angstrom": [10.5, 10.5, 29.0], "elements": "O O O O O O O O Si O Si O O O Si O Si O O Si O Si O O Si Si Si O O O Si O O O Si O Si O O O Si O O O O O O O O Si Si Si Si O Si O O O O Si O O Si O Si O Si O O O Si Si Hf O O Hf Hf O O O O Hf O O O O O Hf O Hf O O O O Hf O O Hf O Hf O Hf O O O O O O Hf O O O O Hf Hf Hf O Hf O O Hf O O O Hf O Hf O O O Hf Hf O O Hf O Hf O O O Hf O Hf O Dy Dy O Li Li O O Dy O O Li O O Li Dy O", "tags": "0010101011011011001010000001111001010101011010001010001011110011101010112121222212122121111211212112121222112222121121221121221221221121111212111111111111111111", "positions_angstrom": [[5.346, 7.885, 5.814], [6.791, 5.822, 6.215], [8.172, 9.896, 10.662], [0.037, 2.566, 7.03], [7.224, 6.152, 14.703], [3.437, 4.273, 8.449], [8.414, 3.882, 12.611], [1.665, 0.792, 6.062], [2.661, 2.46, 16.386], [8.167, 1.956, 10.615], [1.586, 2.216, 6.824], [7.419, 4.582, 10.372], [8.015, 7.423, 12.158], [2.336, 8.826, 7.56], [7.386, 0.655, 9.904], [1.584, 3.347, 10.057], [7.77, 0.373, 6.663], [4.191, 5.452, 6.19], [5.273, 9.866, 14.899], [1.474, 7.513, 8.037], [6.906, 1.162, 13.954], [8.383, 5.905, 6.484], [7.542, 0.557, 8.258], [5.347, 9.317, 8.01], [9.937, 8.491, 6.274], [5.214, 8.133, 9.125], [2.143, 9.734, 6.199], [2.159, 5.698, 10.957], [2.132, 3.792, 15.651], [6.456, 8.154, 10.118], [9.917, 3.904, 13.332], [5.153, 6.782, 8.21], [8.458, 3.424, 8.349], [6.652, 9.37, 17.81], [2.932, 2.97, 9.264], [0.568, 4.052, 12.208], [5.375, 6.476, 6.613], [7.878, 9.405, 14.752], [8.534, 5.994, 8.109], [3.932, 2.52, 17.446], [9.028, 3.075, 6.851], [3.917, 7.834, 10.059], [10.015, 4.982, 9.971], [8.937, 9.77, 6.364], [6.364, 9.403, 12.503], [9.098, 7.178, 5.737], [3.725, 9.862, 5.758], [1.899, 6.135, 7.257], [2.381, 8.14, 12.025], [8.52, 4.809, 9.22], [2.534, 7.281, 10.71], [2.922, 4.879, 7.018], [5.168, 9.394, 6.382], [10.449, 7.977, 7.728], [7.302, 8.632, 11.42], [0.84, 8.941, 5.495], [6.027, 2.958, 11.843], [2.198, 9.729, 14.023], [10.107, 5.149, 14.329], [1.325, 9.106, 12.8], [6.382, 10.398, 5.949], [2.355, 1.893, 8.21], [0.919, 4.634, 10.751], [4.103, 2.466, 10.164], [4.95, 1.805, 11.362], [8.192, 1.866, 6.155], [6.588, 10.087, 13.964], [2.261, 3.598, 6.226], [1.399, 7.573, 9.614], [8.988, 4.465, 6.0], [7.526, 3.274, 11.383], [6.238, 5.943, 15.946], [3.746, 2.299, 22.991], [10.206, 7.003, 16.157], [2.457, 4.052, 23.361], [5.276, 7.597, 18.249], [1.08, 4.051, 21.892], [-0.042, 9.302, 21.595], [7.738, 5.794, 21.401], [7.733, 9.296, 21.4], [4.273, 5.835, 18.035], [3.743, 9.299, 22.992], [1.558, 2.025, 17.533], [5.211, 5.8, 21.594], [4.897, 7.549, 23.412], [5.488, 4.523, 16.004], [2.484, 9.3, 21.409], [5.287, 4.034, 18.003], [2.491, 6.918, 15.115], [1.236, 5.654, 15.695], [0.164, 0.392, 15.759], [7.702, 7.548, 23.353], [6.538, 4.136, 19.675], [9.126, 0.582, 19.479], [1.08, 7.552, 21.893], [9.121, 7.328, 19.226], [2.452, 0.55, 23.363], [2.695, 9.374, 19.299], [3.806, 7.663, 19.605], [3.748, 5.799, 22.989], [1.32, 0.533, 19.676], [6.332, 4.051, 21.886], [3.866, 0.672, 19.444], [10.143, 7.552, 23.416], [4.899, 4.05, 23.414], [2.454, 7.552, 23.365], [1.406, 4.045, 19.786], [1.32, 7.604, 19.75], [8.991, 9.299, 22.984], [2.488, 5.803, 21.408], [-0.039, 2.302, 21.595], [5.207, 9.302, 21.596], [6.91, 5.94, 17.542], [8.993, 2.3, 22.985], [5.386, 0.532, 18.193], [0.069, 0.512, 17.756], [4.894, 0.551, 23.416], [2.553, 2.403, 19.351], [7.701, 0.552, 23.349], [10.141, 0.55, 23.413], [0.198, 7.681, 17.98], [6.446, 2.234, 17.822], [7.704, 4.053, 23.362], [6.62, 7.539, 19.753], [6.324, 0.551, 21.884], [7.735, 2.308, 21.401], [8.08, 9.302, 19.279], [-0.036, 5.802, 21.6], [10.146, 4.049, 23.415], [3.869, 3.943, 19.504], [1.078, 0.551, 21.891], [8.993, 5.798, 22.987], [9.433, 9.29, 17.747], [4.152, 9.336, 17.686], [6.327, 7.551, 21.883], [9.022, 1.822, 17.301], [2.682, 5.738, 19.33], [0.928, 0.006, 12.038], [6.592, 0.488, 19.758], [2.486, 2.297, 21.409], [7.986, 5.659, 19.326], [5.208, 2.302, 21.596], [8.082, 2.3, 19.122], [9.045, 4.057, 19.082], [1.808, 1.343, 13.565], [3.378, 8.824, 15.575], [5.368, 7.35, 16.128], [9.858, 0.176, 11.197], [7.177, 5.84, 12.821], [3.109, 1.349, 15.328], [5.868, 0.735, 10.461], [9.023, 7.482, 14.347], [3.976, 1.406, 12.558], [10.178, 2.431, 13.932], [4.819, 1.35, 14.328], [1.47, 5.956, 17.7], [1.545, 9.215, 17.612], [6.544, 8.854, 16.019], [8.83, 1.222, 15.224], [0.037, 8.278, 13.166]]}, "notes_on_the_results": {"known_limit": "Where our DFT code holds a lanthanide's 4f shell in the core, it uses pslibrary's PAW files with an added f projector. That projector was set by agreement with VASP, so a repeat in VASP isn't wholly independent. "}, "run_times": ["melt and quench of 2 cells with the learned potential PET-MAD, 64 runs (160 atoms): 2,082 to 7,195 s each on 4 vCPUs (AMD EPYC, Intel Xeon).", "r²SCAN relaxation in our DFT code, 128 runs (160 atoms): 103 to 866 s each on 16 vCPUs (AMD EPYC, Intel Xeon).", "HSE06 single point in our DFT code, 4 runs (160 atoms): 633 to 886 s each on 16 vCPUs (AMD EPYC, Intel Xeon)."]}